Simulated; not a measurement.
{"formula": "RuSb4", "space_group": "C2/c", "property": "band gap", "method": {"name": "HSE06, without phonons or spin–orbit coupling, but for the values that name the coupling", "program": "dft", "known_error": "In our tests on 13 compounds of Ru, Rh or Os without moments, to which it gave under 2.3 eV, HSE06's gap was always wider than the measured one, by 0.35 eV on average."}, "notes": ["HSE06's band edges were sought on its k-mesh, at points where the ground state's bands lie at or near their edges, and where its own levels pointed to a narrower gap. So a place that symmetry doesn't fix is usually taken from those bands, and is only rough.", "The change that spin–orbit coupling makes to the gap is from HSE06 made self-consistent with it.", "Coordinates of k are in the reciprocal axes of the conventional cell."], "caution": "The crystal's structure or ground state is in some doubt; see the notes after the results.", "structure": {"cell": {"a": 6.232, "b": 12.541, "c": 7.291, "beta": 112.83}, "sites": [["Ru", "4e", 0, 0.0788, 0.25], ["Sb", "8f", 0.2393, 0.2733, 0.8076], ["Sb", "8f", 0.2447, 0.0628, 0.6461]], "relaxed_in": "r²SCAN+rVV10", "starting_structure": "a calculated one from the Alexandria database"}, "values": {"band_gap_eV": 0.34, "gap_type": "indirect", "valence_top_at": "near k = (0.54, 0.06, 0.04)", "conduction_bottom_at": "near k = (0.04, 1, 0.37)", "least_direct_gap_eV": 0.75, "least_direct_gap_at": "near k = (0.48, 0.01, 0.05)", "band_gap_with_spin_orbit_eV": 0.31, "least_direct_gap_with_spin_orbit_eV": 0.72}, "ground_state": {"method": "r²SCAN+rVV10", "program": "dft", "energy_above_hull_meV_per_atom": 97, "band_gap_eV": 0.0, "band_gap_with_spin_orbit_eV": 0.0, "magnetic_order": "none"}, "notes_on_the_results": {"notes": ["The remaining notes are on the crystal's structure and ground state.", "The ground state's bands, in r²SCAN+rVV10, touch or overlap only slightly, and that functional can close a real gap."]}, "run_times": {"this_property": ["HSE06 single point with band energies, 17 runs (10 atoms): from 19 s (3×3×3 k-mesh, bands at 9 k-points) to 63 s (80 k-points, bands at 7 k-points) on 16 vCPUs (Intel Xeon), summing to 12 min.", "HSE06+SOC single point with band energies, 3 runs (10 atoms, 36 k-points): from 2.4 min (bands at 3 k-points) to 3.8 min (bands at 15 k-points) on 32 vCPUs (Intel Xeon), summing to 9.8 min.", "Together these used 8.3 vCPU-hours."]}}